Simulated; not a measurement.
{"formula": "KNa2P3O9", "space_group": "P-1", "property": "point defect", "of": {"defect": "interstitial H"}, "method": {"name": "DD-RSH-CAM supercell at one k-point, with the atoms held where r²SCAN left them after a search in PBEsol, and corrected for its size", "program": "VASP 6.6.1, with our DFT code for the band gap and the permittivities, and pydefect 0.10.1 for the correction", "known_error": "Hydrogen's levels were 0.13 eV from measured ones on average in eight semiconductors, though in wide gaps it came out deep where a shallow state is also seen."}, "notes": ["Charges from +1 to −1 were calculated, in a supercell of 90 atoms whose images lie 10.8 Å apart. There, at one mean-value k-point, away from Γ, VASP relaxed eleven defect structures with PBEsol, and then, with r²SCAN, the best at each charge that the defect held. A relaxation stops, often at its first step in the second functional, once it is predicted to gain under 4 meV more in the first or 8 meV in the second, and that gain is counted. One that runs out of steps may have up to 50 meV left. The size correction (after Kumagai and Oba) uses a static permittivity of 5.4 to 6.7 by axis.", "VASP then ran DD-RSH-CAM on four of the defect's structures and on the perfect cell, with the atoms held. Those are the states that were stable in r²SCAN or might become so, and the hybrid hasn't tested any other charge. The valence-band top is the perfect cell's highest level, moved by r²SCAN's step from its k-point to the true top, and the gap of 10.4 eV is DD-RSH-CAM's by our DFT code. DD-RSH-CAM's share of exact exchange falls from 100% at short range to 44% at long range, which is the inverse of the crystal's electronic permittivity, and is half way between at 0.3 Å.", "Only its likeliest places were calculated, so a lower one may have been missed. Only the nearest neighbours are listed, so longer bonds may be left out.", "In our tests on nine oxides of Zn, Cd or main-group metals, DD-RSH-CAM's gap was always wider than the measured one, by 0.7 eV on average. So this gap may be too wide, and levels may lie nearer one edge or both than is given.", "The remaining notes are on the crystal's structure and ground state.", "The gap in r²SCAN is typically 20 to 30% too narrow, by our tests."], "caution": "Some of these results are doubtful; see the notes after them.", "structure": {"cell": {"a": 6.728, "b": 6.878, "c": 9.449, "alpha": 86.91, "beta": 70.04, "gamma": 75.55}, "sites": [["K", "2i", 0.1588, 0.4648, 0.1628], ["Na", "2i", 0.2274, 0.9273, 0.8294], ["Na", "2i", 0.2851, 0.2166, 0.4869], ["P", "2i", 0.237, 0.7448, 0.4763], ["P", "2i", 0.2931, 0.9547, 0.1942], ["P", "2i", 0.3746, 0.3877, 0.7811], ["O", "2i", 0.0623, 0.6496, 0.5671], ["O", "2i", 0.1492, 0.8723, 0.3503], ["O", "2i", 0.1576, 0.0042, 0.0963], ["O", "2i", 0.248, 0.2659, 0.7386], ["O", "2i", 0.2583, 0.5785, 0.8697], ["O", "2i", 0.3326, 0.867, 0.548], ["O", "2i", 0.3943, 0.1067, 0.2294], ["O", "2i", 0.4317, 0.5682, 0.3662], ["O", "2i", 0.479, 0.7483, 0.1264]], "relaxed_in": "r²SCAN", "starting_structure": "a measured one from the Crystallography Open Database"}, "values": {"host_band_gap_eV": 10.37, "stable_charges": [1, -1], "transition_levels": [{"charges": "+1/-1", "above_valence_band_eV": 6.31, "below_conduction_band_eV": 4.06}]}, "ground_state": {"method": "r²SCAN", "program": "our DFT code", "energy_above_hull_meV_per_atom": 1, "magnetic_order": "none"}, "notes_on_the_results": {"notes": ["As the Fermi level rises through the gap, the defect's charge goes from +1 to −1. (+1/−1) lies 6.31 eV above the valence-band top and 4.06 eV below the conduction-band bottom. It takes more than one electron at once (negative U), and there the charge 0 lies 1.73 eV higher.", "Counting from the valence-band top, the study from r²SCAN's energies, in HSE06's gap of 7.2 eV, has (+1/−1) at 3.96 eV. That puts (+1/−1) 3.20 eV below HSE06's conduction-band bottom.", "At a charge of +1, it has 1 O at 1.01 Å. At a charge of −1, it has 1 P at 1.40 Å, and one P atom has moved 0.9 Å towards it.", "At a charge of −1, DD-RSH-CAM leaves a force of 1.3 eV/Å, net of any in the perfect cell, on an atom, so that state might gain up to some tenths of an eV by relaxing."]}, "run_times": {"this_property": ["Our DFT code, r²SCAN DFPT permittivity and Born charges with their ground state (30 atoms, 24 k-points, further k-points of its own for the field's response): 16 s on 16 vCPUs (AMD EPYC).", "Our DFT code, RPA@r²SCAN dielectric matrix at one q-point with its ground state (30 atoms, 2 k-points, 1,659 empty bands, 150 eV screening cutoff): 50 s on 16 vCPUs (AMD EPYC).", "Our DFT code, DD-RSH-CAM single point (30 atoms, 18 k-points): 79 s on 16 vCPUs (AMD EPYC).", "Our DFT code, DD-RSH-CAM's screened stand-in single point with band energies (30 atoms, 18 k-points, bands at 3 k-points): 3.0 min on 16 vCPUs (AMD EPYC).", "Our DFT code, r²SCAN single point (30 atoms, 24 k-points): 23 s on 4 vCPUs (AMD EPYC).", "Our DFT code, HSE06 single point with band energies (30 atoms, 18 k-points, bands at 3 k-points): 2.1 min on 16 vCPUs (AMD EPYC).", "Our DFT code, r²SCAN single point with band energies (30 atoms, 60 k-points, bands at 4 k-points): 13 s on 16 vCPUs (AMD EPYC).", "Our DFT code, r²SCAN DFPT Γ-point phonons, permittivity and Born charges with their ground state (30 atoms, 24 k-points, further k-points of its own for the field's response): 87 s on 16 vCPUs (AMD EPYC).", "pydefect, finite-size charge corrections, 17 runs: 2 to 3 s each on 4 vCPUs, summing to 41 s.", "Its runs, timed or not, include those on the perfect crystal, and the semilocal search for the defect's structures."]}}